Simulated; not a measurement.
{"formula": "C16H12O4Sn", "space_group": "P-42_1c", "property": "Bader charges", "method": {"name": "r²SCAN+rVV10, with Bader's analysis of the density", "program": "our DFT code", "known_error": "In our tests on over 100 crystals, our DFT code's and VASP's mean charges of an element differed by 0.01 e in the median, and by about 0.3 e at most, in perchlorates, where our DFT code's match a calculation with all the electrons."}, "notes": ["Sites are numbered by element in the order of the structure's list, and are given only where an element's atoms differ by 0.05 e or more.", "A Bader charge is not an oxidation state: in a salt it's usually smaller, and in an alloy it also counts how the atoms share the space.", "Our own script averages the atoms' charges, and gives any maximum of the density on a bond between two like atoms of a non-metal or metalloid to those atoms.", "The values leave out spin–orbit coupling.", "The remaining notes are on the crystal's structure and ground state.", "In a crystal of molecules, the gap in r²SCAN+rVV10 was typically 35 to 45% narrower than by G₀W₀ in our tests."], "structure": {"cell": {"a": 10.832, "c": 6.128}, "sites": [["Sn", "2a", 0, 0, 0], ["H", "8e", 0.1092, 0.4136, 0.34], ["H", "8e", 0.1048, 0.6369, 0.5664], ["H", "8e", 0.1433, 0.1829, 0.5986], ["C", "8e", 0.0181, 0.8405, 0.1985], ["C", "8e", 0.0451, 0.3377, 0.3319], ["C", "8e", 0.0608, 0.6907, 0.4402], ["C", "8e", 0.1015, 0.8059, 0.3538], ["O", "8e", 0.0727, 0.2481, 0.1846]], "relaxed_in": "r²SCAN+rVV10", "starting_structure": "a measured one from the Crystallography Open Database"}, "values": {"mean_charges_e": {"Sn": 1.76, "H": 0.1, "C": 0.1, "O": -1.15}, "charges_of_unlike_sites_e": {"C1": 0.06, "C2": 0.39, "C3": -0.03, "C4": -0.03}, "mean_basin_volumes_Å3": {"Sn": 18.9, "H": 6.2, "C": 12.3, "O": 15.2}}, "ground_state": {"method": "r²SCAN+rVV10", "program": "our DFT code", "energy_above_hull_meV_per_atom": 417, "magnetic_order": "none"}, "notes_on_the_results": {"notes": ["The basins leave out 2% of the cell, where the density is under 0.001 electrons per bohr³."]}, "run_times": {"this_property": ["Our DFT code, r²SCAN+rVV10 single point with Bader charges (66 atoms, 54 k-points): 36 s on 16 vCPUs (Intel Xeon)."]}}